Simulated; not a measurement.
{"molecule": "Ga(SH)3", "what": "The cross section and rate for the ionisation of tris(sulfanyl)gallium by electrons, with its polarisability, in the gas", "formula": "H3GaS3", "ligands": {"SH": "sulfanyl"}, "about": "Each species is calculated as one molecule in vacuum, in its lowest form found. Molecules are chosen to fill series, and some have never been made.", "series": ["The ions of M(SH)3, in the gas", "The ions of GaX3, in the gas", "The ions of GaMe₃₋ₙ(SH)ₙ, in the gas", "The ions of Ga(SH)ₙ, in the gas"], "method": {"structure": "The lowest form found of the neutral, a singlet, from starts that the learned potential OrbMol-v2 proposed. It was relaxed in ωB97X-D3(BJ), in PySCF.", "cross_section": "The binary-encounter-Bethe (BEB) model of Kim and Rudd (Phys. Rev. A 50, 3954), a formula with no fitted constant, on the binding and kinetic energies of Hartree–Fock orbitals from PySCF 2.15.1. Those are in def2-TZVP. The level with the largest share (94%) of the orbital that ωB97X-D3(BJ)'s ion lacks is moved to ωB97M-V's vertical ionisation energy, as is any that lies above that, and the others keep Hartree–Fock's energies, which are often too deep. The rates depend strongly on those levels, so they're rougher than the peak. It's the total over all the ions that a collision gives, but leaves out excitation followed by autoionisation. Orbitals of like energies are listed together. Atoms beyond Ne have that basis uncontracted, and SBKJC core potentials, after Huo and Kim (Chem. Phys. Lett. 319, 576). Ionisation from those cores is left out.", "on_G₀W₀'s_levels": "The same sum, on ωB97X-D3(BJ)'s orbitals in that basis, with their binding energies from PySCF's G₀W₀ (density-fitted, by analytic continuation), and with no level moved. Each estimates a band of the photoelectron spectrum, without spin–orbit coupling, though beyond about 20 eV a real band often breaks up into satellites. Levels that DFT puts deeper than 40 eV only keep DFT's energies, and are marked so. A level's make-up is Löwdin's, in the free atoms' orbitals.", "dipole_and_polarisability": "ωB97M-V without its VV10 term, in PySCF, with all electrons in x2c-TZVPPall and diffuse functions. The polarisability is the electronic part alone, from the dipole in small static fields."}, "checks_against_measurements": ["On 13 measured peak cross sections of main-group molecules (etchants, CO2 and halides of Si, Ga, Ge and Sn), BEB on Hartree–Fock's levels is off by a mean of 1.54 Å² (20.6%), and it misses the limits that were set beforehand (20% in values, 50% in their differences, and 85% of those with the right sign). Its mean signed error is -9.8%, and its largest is 3.71 Å². Its differences between related molecules are 38% off, and 10 of the 11 that are clearly not zero have the right sign. On those 13, BEB on G₀W₀'s levels is off by 22.7%, and misses the limits too. On 7 more (alcohols, oxides of nitrogen and C2H2), which are too few to judge, the two are off by 12.5% and 20.6%, or 16.1% and 19.5% with a rough value for SiMe4.", "The rates, and the cross sections away from the peak, aren't checked.", "On 240 measured photoelectron bands up to 20 eV, of 50 small closed-shell molecules with no metal (matched in order), G₀W₀ is off by a mean of 0.24 eV (1.6%) and at most 1.0 eV, which passes the limit of 3% that was set beforehand. On 58 measured first bands of closed shells, many with heavy atoms, G₀W₀ is off by a mean of 0.15 eV (1.3%) and at most 0.5 eV, which passes the limit of 3% that was set beforehand. Radicals' aren't checked.", "On 16 measured polarisabilities (of hydrides, halides, three metallocenes and OsO4), ωB97M-V is off by a mean of 0.31 Å³ (3.6%), which passes the limit of 6% that was set beforehand, as do its trends. It had no case like this one, so this counts as unchecked."], "vertical_ionisation_energy_eV": {"ωB97M-V": 9.95, "PBE0-D3(BJ)": 9.55, "r²SCAN-D4": 9.32, "B2GP-PLYP-D3(BJ)": 9.86, "CCSD(T)": 9.96}, "Hartree–Fock_orbitals_[binding_eV,kinetic_eV,electrons]": [[10.5, 19.6, 4, "moved to the ionisation energy"], [11.5, 16.3, 2], [11.6, 23.7, 4], [13.7, 18.9, 2], [15.3, 19.5, 4], [16.4, 20.2, 2], [26.0, 18.1, 4], [26.8, 16.4, 2], [33.3, 348.2, 10], [124.4, 166.8, 6], [180.4, 88.6, 2]], "BEB_cross_section_Å²": {"10 eV": 0.0175, "12 eV": 0.875, "15 eV": 2.99, "20 eV": 6.6, "30 eV": 10.9, "50 eV": 14.0, "70 eV": 14.3, "100 eV": 13.5, "200 eV": 10.3, "500 eV": 6.0, "1000 eV": 3.66}, "its_peak": {"eV": 64, "Å²": 14.3}, "BEB_rate_coefficient_for_Maxwellian_electrons_m³_per_s": {"kT = 2 eV": {"value": 4.8e-16, "with_the_methods'_highest_and_lowest_ionisation_energies": [4.8e-16, 6.4e-16]}, "kT = 3 eV": {"value": 3.8e-15, "with_the_methods'_highest_and_lowest_ionisation_energies": [3.8e-15, 4.6e-15]}, "kT = 5 eV": {"value": 2.4e-14, "with_the_methods'_highest_and_lowest_ionisation_energies": [2.4e-14, 2.6e-14]}, "kT = 10 eV": {"value": 1.1e-13, "with_the_methods'_highest_and_lowest_ionisation_energies": [1.1e-13, 1.2e-13]}}, "on_G₀W₀'s_levels": {"G₀W₀_levels_[binding_eV,kinetic_eV,electrons,make-up]": [[10.0, 20.6, 4, "99% S 3p"], [11.0, 16.5, 2, "79% S 3p"], [11.2, 25.3, 4, "86% S 3p"], [13.1, 19.3, 2, "66% S 3p"], [14.5, 20.3, 4, "57% S 3p, 25% H 1s"], [15.4, 21.2, 2, "51% S 3p, 28% Ga 4s"], [22.4, 31.6, 4, "65% S 3s"], [23.0, 33.0, 2, "63% S 3s"], [27.1, 340.7, 10, "97% Ga 3d"], [106.4, 165.6, 6, "100% Ga 3p", "DFT's"], [157.2, 87.9, 2, "99% Ga 3s", "DFT's"]], "BEB_cross_section_Å²": {"12 eV": 1.0, "15 eV": 3.28, "20 eV": 7.11, "30 eV": 11.8, "50 eV": 15.0, "70 eV": 15.2, "100 eV": 14.4, "200 eV": 11.1, "500 eV": 6.47, "1000 eV": 3.96}, "its_peak": {"eV": 64, "Å²": 15.3}, "BEB_rate_coefficient_for_Maxwellian_electrons_m³_per_s": {"kT = 2 eV": 5.2e-16, "kT = 3 eV": 4.2e-15, "kT = 5 eV": 2.6e-14, "kT = 10 eV": 1.2e-13}, "agreement": "Its first level, at 10.04 eV, is 1% above ωB97M-V's vertical ionisation energy. Its peak is 7% above that on Hartree–Fock's levels, and its rate at kT = 3 eV is 9% above theirs."}, "in_ωB97M-V": {"dipole_moment_D": 0.03, "mean_polarisability_Å³": 14.1}, "atoms_in_ωB97X-D3(BJ)_Å": "Ga 0.000 0.000 0.000; S 1.036 1.835 0.574; H 2.100 1.192 1.075; S 0.934 -1.940 0.363; H -0.101 -2.637 -0.126; S -1.972 0.105 -0.933; H -2.033 1.442 -0.877", "run_times": ["ωB97X-D3(BJ) relaxations of a neutral species, with its vibrations, and its single points in four functionals and with spin–orbit coupling, and its ions at that structure, its Hartree–Fock orbitals and its dipole in small fields, in PySCF (7 atoms): 563 s on 4 vCPUs (Intel Xeon).", "ωB97X-D3(BJ) single points of a neutral and its cation, with the neutral's Hartree–Fock orbitals and G0W0 levels, in PySCF (7 atoms): 73 s on 4 vCPUs (AMD EPYC)."]}